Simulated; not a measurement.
{"formula": "BaAg4Se3", "space_group": "Cmcm", "property": "band gap", "method": {"name": "HSE06, without phonons or spin–orbit coupling, but for the values that name the coupling", "program": "dft", "known_error": "In our tests on 80 compounds of Cu or Ag, HSE06 missed the measured gap by 0.35 eV on average, and was usually too narrow."}, "values": {"band_gap_eV": 0.81, "gap_type": "direct", "valence_top_at": "Γ", "conduction_bottom_at": "Γ", "least_direct_gap_eV": 0.81, "band_gap_with_spin_orbit_eV": 0.79}, "structure": {"cell": {"a": 4.488, "b": 15.261, "c": 11.316}, "sites": [["Ag", "8f", 0, -0.0016, 0.1264], ["Ag", "8f", 0, 0.4035, 0.01], ["Ba", "4c", 0, 0.754, 0.25], ["Se", "4c", 0, 0.4244, 0.25], ["Se", "8f", 0, 0.1638, 0.0625]], "relaxed_in": "r²SCAN", "starting_structure": "a calculated one, made by putting other elements into a structure from the Materials Project or the Crystallography Open Database and relaxing it with the learned potential PET-OMat"}, "ground_state": {"method": "r²SCAN", "program": "dft", "energy_above_hull_meV_per_atom": 13, "band_gap_eV": 0.44, "magnetic_order": "none"}, "notes_on_the_results": {"notes": ["The gap with spin–orbit coupling is HSE06's, less the 0.02 eV that the coupling takes from the gap in r²SCAN on this structure."]}, "run_times": {"this_property": ["HSE06 single point (16 atoms, 48 k-points): 29 s on 32 vCPUs (AMD EPYC).", "HSE06 single point (16 atoms, 48 k-points): 89 s on 32 vCPUs (AMD EPYC).", "r²SCAN+SOC single point with band energies (16 atoms, 48 k-points, with a search for the band edges over many further k-points): 31 s on 16 vCPUs (AMD EPYC).", "Together these used 71 vCPU-minutes.", "Of these, the runs added for a study of the band edges with spin–orbit coupling (methods run: r²SCAN+SOC) used 8.3 vCPU-minutes.", "A calculation may also rest on runs that weren't added for it."]}}